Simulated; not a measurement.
{"formula": "Sm(NO3)3·6H2O", "space_group": "P-1", "property": "orbital make-up of the electronic states", "method": {"name": "r²SCAN+rVV10, with Löwdin's projections of the states", "program": "our DFT code", "known_error": "In our tests on 61 crystals, our DFT code and VASP agreed within 0.05 eV on a centre and 1 point on a share nine times in ten, but another choice of orbitals often changes a share by 10 to 60% of itself, and typically moves a centre by 0.1 eV, or by 0.3 for an early metal's d and 0.7 for a metal's p."}, "notes": ["Our DFT code projects the states on free atoms' orbitals, made orthogonal by Löwdin's method, and our own script averages over energy, so counts and shares are approximate.", "A shell's centre is the mean energy of the middle 80% of its filled states, over all its element's atoms, and its marks are the means around their 10% and 90% points. Its count includes its share of the bonds, so a formally empty shell has one too.", "What a shell has below the lowest energy that is counted, as in the 2s bands of N, O and F, is left out, so its count can be short.", "Energies are from the valence-band top, and states are counted down to −12 eV. A shell may have gaps between its marks, so its centre is a mean and needn't be a level. Weight in a distant band can pull a mark far out, and the centre too.", "The shares of the highest filled and the lowest empty state are means over any states that are degenerate with them. Those within 0.3 eV can differ, since a flatter band nearby can outweigh that state.", "The rest of the states lies in shells that aren't named, such as most elements' outer s, or in no orbital, as between the atoms. Most metals' empty p shells aren't projected on, so their neighbours' counts and shares take in part of that weight.", "The d shell of Sm is wide enough to take in part of the neighbours' states, so its weight in the filled states can be too high.", "The remaining notes are on the crystal's structure and ground state.", "Sm is calculated as trivalent, with its 4f electrons held in the core, so their moment and levels are left out. Its PAW file is pslibrary's, regenerated with an added f projector that was set by agreement with VASP.", "Sm's empty 4f level may really lie below the conduction band, and narrow the gap.", "The gap in r²SCAN+rVV10 is usually too narrow, unless a real 4f level lies inside it."], "caution": "The crystal's structure or ground state is in some doubt; see the notes after the results.", "structure": {"cell": {"a": 6.563, "b": 9.065, "c": 11.473, "alpha": 108.31, "beta": 92.1, "gamma": 113.12}, "sites": [["N", "2i", 0.0515, 0.2292, 0.3139], ["N", "2i", 0.256, 0.3308, 0.6764], ["N", "2i", 0.2669, 0.3383, 1.0057], ["H", "2i", 0.1731, 0.6307, 0.8033], ["H", "2i", 0.2307, 0.0344, 0.0089], ["H", "2i", 0.2442, 0.024, 0.5127], ["H", "2i", 0.1902, 0.5955, 0.4708], ["H", "2i", 0.2396, 0.6099, 0.1158], ["H", "2i", 0.2534, 0.8604, 0.9758], ["H", "2i", 0.2702, 0.8514, 0.4531], ["H", "2i", 0.394, 0.6684, 0.8851], ["H", "2i", 0.4537, 0.7597, 0.2105], ["H", "2i", 0.4275, 0.6603, 0.4387], ["H", "2i", 0.4428, 0.8187, 0.6334], ["H", "2i", 0.4451, 0.8375, 0.7763], ["Sm", "2i", 0.1014, 0.9048, 0.2261], ["O", "2i", 0.0215, 0.3609, 0.3483], ["O", "2i", 0.0528, 0.1557, 0.2003], ["O", "2i", 0.0792, 0.1596, 0.3891], ["O", "2i", 0.1071, 0.3662, 0.7275], ["O", "2i", 0.1205, 0.3862, 0.9821], ["O", "2i", 0.2299, 0.9491, 0.043], ["O", "2i", 0.2611, 0.1899, 0.6738], ["O", "2i", 0.2533, 0.1957, 0.9318], ["O", "2i", 0.2444, 0.9423, 0.4342], ["O", "2i", 0.2987, 0.7267, 0.1761], ["O", "2i", 0.3034, 0.7229, 0.8635], ["O", "2i", 0.3239, 0.6999, 0.4839], ["O", "2i", 0.3901, 0.4258, 0.6315], ["O", "2i", 0.4209, 0.427, 0.0972], ["O", "2i", 0.4851, 0.1026, 0.2801]], "relaxed_in": "r²SCAN+rVV10", "starting_structure": "a calculated one from the Materials Project"}, "values": {"filled_shells": {"N 2p": {"electrons_per_atom": 1.8, "centre_eV": -7.61, "lower_mark_eV": -8.2, "upper_mark_eV": -6.9}, "H 1s": {"electrons_per_atom": 0.4, "centre_eV": -6.6, "lower_mark_eV": -8.0, "upper_mark_eV": -3.9}, "Sm 5d": {"electrons_per_atom": 1.1, "centre_eV": -3.56, "lower_mark_eV": -7.9, "upper_mark_eV": -0.9}, "O 2p": {"electrons_per_atom": 4.7, "centre_eV": -3.19, "lower_mark_eV": -7.6, "upper_mark_eV": -0.7}}, "shares_within_0.3_eV_of_the_valence_band_top_percent": {"O 2p": 98, "Sm 5d": 1, "the rest": 1}, "shares_within_0.3_eV_of_the_conduction_band_bottom_percent": {"O 2p": 54, "N 2p": 38, "Sm 5d": 2, "H 1s": 2, "the rest": 3}, "shares_of_the_highest_filled_state_percent": {"O 2p": 99, "Sm 5d": 1, "the rest": 1}, "shares_of_the_lowest_empty_state_percent": {"O 2p": 54, "N 2p": 38, "Sm 5d": 2, "H 1s": 2, "the rest": 4}}, "ground_state": {"method": "r²SCAN+rVV10", "program": "our DFT code", "energy_above_hull_meV_per_atom": 0, "magnetic_order_without_4f_moments": "none"}, "notes_on_the_results": {"notes": ["The remaining notes are on the crystal's structure and ground state.", "Learned potentials relaxed some other structures of this formula and put them higher, and DFT didn't calculate them, so one may still be lower."]}, "run_times": {"this_property": ["Our DFT code, r²SCAN+rVV10 single point with density of states (62 atoms, 48 k-points, 378-point k-mesh for the density of states): 3.1 min on 16 vCPUs (Intel Xeon)."]}}